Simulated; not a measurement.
{"formula": "Nb", "space_group": "Im-3m", "property": "dilute substitutional solute", "of": {"solute": "Rh"}, "method": {"name": "r²SCAN supercell, relaxed in a fixed cell and corrected for its strain", "program": "dft", "known_error": "In pure non-magnetic metals, plain r²SCAN missed 22 measured heats of solution by 0.13 eV on average and up to 0.5, 32 changes of volume by 0.6 Å³ and up to 3.8, with transition metals' the worst, and 18 bindings with a vacancy by 0.07 eV and up to 0.2, and all three heats at saturation were 0.3 to 0.7 eV too high."}, "notes": ["One atom of Rh took the place of one of Nb in a supercell of 54 atoms that repeats every 9.9 Å, and the atoms were relaxed in the fixed cell.", "No site between the atoms was calculated. Each relaxation kept its starting symmetry, so a lower form with less would have been missed. Zero-point motion and the entropy of vibrations are left out."], "values": {"replaces": "Nb", "heat_of_solution_from_its_element_eV": -1.37, "heat_of_solution_at_saturation_eV": 0.07, "change_of_volume_Å3_per_solute_atom": -5.7, "strongest_binding_with_a_neighbouring_vacancy_eV": 0.33}, "structure": {"cell": {"a": 3.302}, "sites": [["Nb", "2a", 0, 0, 0]], "relaxed_in": "r²SCAN", "starting_structure": "a measured one from the Crystallography Open Database"}, "ground_state": {"method": "r²SCAN", "program": "dft", "energy_above_hull_meV_per_atom": 0, "magnetic_order": "none"}, "notes_on_the_results": {"notes": ["Its heat of solution is −1.37 eV, counted from fcc Rh (space group Fm-3m), so dissolving it gives off heat. At saturation the heat is 0.07 eV, with a chemical potential, counted from the element at 0 K, of −1.44 eV for Rh, in equilibrium with solid Nb₁₅Rh (structure by analogy). The higher that is, the less dissolves.", "Relaxing moves the nearest atoms: 14 Nb by 0.02 Å inwards on average. By the cell's stress and the host's bulk modulus, each atom of Rh would shrink the crystal by 5.7 Å³, or 32% of a mean atom's volume. For the fixed cell's strain, 0.01 eV has been taken off its energy there. The Rh has next to no moment.", "Its binding energy with a vacancy of Nb at 3.30 Å is 0.33 eV, so they attract. There the Rh hardly moves towards the empty site or away. With other neighbours it is 0.01 eV for Nb at 2.86 Å. Each is counted from the solute and the vacancy in cells of their own, with every cell corrected for its strain."]}, "run_times": {"this_property": ["Choice of a supercell: 4 s on 16 vCPUs (AMD EPYC).", "r²SCAN single point, 3 runs (1 atom, 6,912 k-points): 3 to 5 s each on 4 vCPUs (AMD EPYC), summing to 12 s.", "r²SCAN single point, 8 runs: from 23 s (53 atoms, 3×3×3 k-mesh, spin-polarised) to 91 s (53 atoms, 128 k-points) on 16 vCPUs (AMD EPYC), summing to 6.5 min.", "r²SCAN relaxation in a fixed cell, 8 runs (3×3×3 k-mesh): from 14 s (54 atoms, 3 steps) to 61 s (53 atoms, 7 steps) on 16 vCPUs (AMD EPYC), summing to 4.3 min.", "Together these used 2.9 vCPU-hours.", "Its runs, timed or not, include those on the perfect crystal, but not any shared ones behind its elements' energies and its competing phases."]}}